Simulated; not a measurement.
{"material": "amorphous Zn₀.₆Y₀.₄O₁.₂ on monolayer WS₂", "family": "amorphous insulators on monolayer channels", "design": {"channel": "WS2", "host": "Zn", "guest": "Y", "share": 0.4, "nitrogen": 0}, "what": "one periodic stack of amorphous Zn₀.₆Y₀.₄O₁.₂ and monolayer WS₂, with two interfaces", "formula": "W12Y24Zn36H8O76S24", "method": "A stack is periodic, with one perfect trigonal prismatic sheet of 12 formula units between the two faces of a film of the insulator. The film was melted and quenched alone by the learned potential PET-MAD, with every mass set to 25 u, and four hydrogens on each face, which extra anions balance (two H₂O in an oxide). Restraints kept it within 21 Å, the anions apart, and each hydrogen on an anion near its face. That potential, with D3's dispersion, laid the sheet on the film and set the stack's height. Then r²SCAN+rVV10 relaxed its atoms for up to about eight steps at Γ, and r²SCAN at one other k-point lined up the sheet and the film's middle by the potentials at their atoms. The insulator's edges are medians over 6 cells of the glass alone, which PET-MAD quenched and r²SCAN relaxed. They are from PBE0 with 1/ε∞ of exact exchange, in one snapshot of PET-MAD's zero-point and 300 K vibrations. The sheet is cut from the 2H crystal, as r²SCAN+rVV10 relaxes that. Its edges are the free sheet's in HSE06, each moved as spin–orbit coupling moves r²SCAN's. The code is our DFT code, but for the crystal, the spin–orbit shifts and the glass's ε∞, which are VASP's.", "check_against_measurements": {"summary": "This method failed its check, against 20 barriers for holes by photoemission on MoS₂ and WS₂ of one or more layers. A change of insulator was 1.31 eV off (root mean square), where 0.5 was allowed and predicting no change gives 1.28. The values were 1.0 eV off, and the worst, one each of TiO₂ and ZnO, 2.5 eV. Three changes of channel on silica were 0.95 eV off, against 0.57. Six conduction edges by internal photoemission were from 0.4 eV too low to 1.4 eV too high. These figures are from before hydrogen was tethered to the anions in the melt. The channel's gap, which the barrier for electrons subtracts, is unchecked, as are the density, the permittivity and the bonds.", "properties": {}}, "caveats": ["The barriers rest on the dipoles of the film's faces, which the potential and the assumed amount of hydrogen set, and the standard errors leave that out. The potential feels no long-range field, and nothing keeps a film unpolarised. So a stack's barriers are for the film's middle, between faces whose own can differ by 2 eV. An insulator that is grown on a sheet may meet it quite differently, and its screening of the sheet's gap isn't included.", "A stack has a gap if r²SCAN gives it over 0.3 eV at its one k-point. The others are averaged in, and the mean is unsound if they are the majority.", "By our own rule, a cell is partly crystallised if its cations' strongest Bragg peak is over half a perfect crystal's. Glassy ones have 0.15 to 0.4 of it, and some lie between.", "The hybrid's gaps of these glasses can miss those of real films by about 2 eV either way. Silica's is 9.9 eV against a measured 8.9 (Afanas'ev and Stesmans, 2000).", "The quick quench leaves defects in some films, such as molecules of water, or silicon with under four anions."], "this_stack": {"electron_barrier_ev": 1.124, "hole_barrier_ev": 0.976, "r2scan_gap_at_one_k_point_ev": 1.954}, "mean_of_all_stacks": {"electron_barrier_ev": 1.341, "hole_barrier_ev": 0.764, "percent_with_a_gap": 100.0}, "partly_crystallised": false, "strongest_bragg_peak_of_the_cations": 0.221, "closest_pair_across_without_hydrogen": {"atoms": "S–O", "angstrom": 2.73}, "hydrogens_on_no_anion": 0, "oxygens_with_two_or_more_hydrogens": 0, "quench_ps": 15.3, "structure_from_learned_potential": {"lattice_angstrom": [[10.97, 0.0, 0.0], [-5.485, 9.5, 0.0], [0.0, 0.0, 25.053]], "sites_fractional": [["W", 0.2188, 0.707, 0.0483], ["S", 0.8862, 0.3738, 0.9866], ["S", 0.8884, 0.3777, 0.1108], ["W", 0.3882, 0.0435, 0.0488], ["S", 0.0533, 0.7081, 0.9856], ["S", 0.0527, 0.7084, 0.1104], ["W", 0.2199, 0.2079, 0.0496], ["S", 0.8855, 0.8757, 0.9858], ["S", 0.8862, 0.8741, 0.11], ["W", 0.385, 0.5408, 0.0499], ["S", 0.0537, 0.2083, 0.9869], ["S", 0.0537, 0.2083, 0.112], ["W", 0.5554, 0.876, 0.0491], ["S", 0.2206, 0.5411, 0.9864], ["S", 0.2186, 0.5427, 0.1118], ["W", 0.5533, 0.3747, 0.0488], ["S", 0.2211, 0.0422, 0.987], ["S", 0.2197, 0.04, 0.1109], ["W", 0.7195, 0.7071, 0.0482], ["S", 0.3858, 0.3752, 0.9875], ["S", 0.387, 0.3749, 0.1122], ["W", 0.8869, 0.0427, 0.0492], ["S", 0.5509, 0.7058, 0.9877], ["S", 0.5549, 0.7093, 0.1113], ["W", 0.7199, 0.2089, 0.0499], ["S", 0.3889, 0.8753, 0.987], ["S", 0.386, 0.8745, 0.11], ["W", 0.8862, 0.5421, 0.0481], ["S", 0.5549, 0.2087, 0.9866], ["S", 0.5525, 0.2093, 0.112], ["W", 0.0534, 0.8744, 0.0482], ["S", 0.7193, 0.5412, 0.9854], ["S", 0.7196, 0.5413, 0.1101], ["W", 0.0541, 0.375, 0.0491], ["S", 0.7206, 0.0444, 0.9877], ["S", 0.7207, 0.0421, 0.1123], ["O", 0.6625, 0.5257, 0.5354], ["O", 0.01, 0.0734, 0.5452], ["Y", 0.5555, 0.209, 0.7918], ["Y", 0.7862, 0.577, 0.8026], ["O", 0.5004, 0.0217, 0.8444], ["Y", 0.7317, 0.5583, 0.3487], ["O", 0.66, 0.9055, 0.6718], ["Zn", 0.464, 0.4479, 0.7212], ["Zn", 0.0877, 0.2852, 0.378], ["O", 0.2191, 0.9171, 0.5431], ["Zn", 0.9593, 0.7588, 0.4534], ["Y", 0.8432, 0.0742, 0.7235], ["Zn", 0.6873, 0.043, 0.8469], ["O", 0.7159, 0.2675, 0.4518], ["Y", 0.5473, 0.2603, 0.2659], ["Zn", 0.9767, 0.0125, 0.4723], ["O", 0.657, 0.9914, 0.5333], ["O", 0.9727, 0.053, 0.6572], ["O", 0.458, 0.6287, 0.7097], ["O", 0.928, 0.5539, 0.742], ["O", 0.5942, 0.4805, 0.4243], ["Zn", 0.6172, 0.8398, 0.3286], ["O", 0.5554, 0.1961, 0.5601], ["O", 0.1064, 0.8613, 0.6828], ["O", 0.8604, 0.6848, 0.2086], ["Y", 0.4327, 0.9521, 0.5593], ["O", 0.426, 0.0178, 0.6471], ["Zn", 0.8131, 0.5623, 0.6838], ["O", 0.5456, 0.6323, 0.6056], ["O", 0.1905, 0.8969, 0.3333], ["O", 0.0596, 0.9933, 0.2203], ["O", 0.989, 0.1889, 0.4484], ["Zn", 0.1564, 0.2277, 0.6572], ["Y", 0.9518, 0.4524, 0.4554], ["Y", 0.0945, 0.9596, 0.6033], ["O", 0.3169, 0.1019, 0.7734], ["O", 0.7803, 0.6995, 0.719], ["O", 0.3774, 0.1924, 0.4434], ["Y", 0.9127, 0.3743, 0.2903], ["O", 0.5071, 0.7098, 0.4718], ["O", 0.2538, 0.3338, 0.7222], ["O", 0.1288, 0.0429, 0.8668], ["O", 0.2329, 0.7622, 0.2236], ["Zn", 0.1544, 0.4395, 0.7323], ["O", 0.8782, 0.7688, 0.3133], ["Zn", 0.6088, 0.4908, 0.6078], ["O", 0.5579, 0.0594, 0.2381], ["O", 0.4122, 0.6034, 0.2233], ["O", 0.5533, 0.4323, 0.7849], ["O", 0.9473, 0.3009, 0.7166], ["O", 0.987, 0.7964, 0.8079], ["O", 0.9836, 0.6455, 0.5081], ["O", 0.4079, 0.9274, 0.4622], ["Zn", 0.9167, 0.3848, 0.7819], ["Y", 0.2016, 0.2155, 0.799], ["O", 0.2859, 0.3599, 0.376], ["Y", 0.2639, 0.1283, 0.362], ["O", 0.1554, 0.3752, 0.6102], ["Zn", 0.8585, 0.642, 0.5637], ["Zn", 0.3028, 0.9863, 0.7085], ["O", 0.7609, 0.3646, 0.8219], ["O", 0.3407, 0.3797, 0.8595], ["Y", 0.404, 0.4933, 0.3022], ["Y", 0.0674, 0.8031, 0.2545], ["Zn", 0.9383, 0.9139, 0.3647], ["Y", 0.567, 0.3262, 0.4918], ["O", 0.319, 0.7259, 0.5753], ["O", 0.2345, 0.7447, 0.8755], ["Zn", 0.6187, 0.2273, 0.3862], ["O", 0.425, 0.6807, 0.8247], ["Zn", 0.2716, 0.0015, 0.473], ["Y", 0.3838, 0.895, 0.367], ["O", 0.4598, 0.1217, 0.3436], ["Zn", 0.7318, 0.0629, 0.2377], ["Y", 0.5, 0.8271, 0.7551], ["Zn", 0.5865, 0.9187, 0.4632], ["Zn", 0.6372, 0.6818, 0.428], ["O", 0.8611, 0.5173, 0.6188], ["O", 0.0231, 0.6, 0.2948], ["O", 0.6245, 0.0955, 0.7406], ["Y", 0.4518, 0.8313, 0.2221], ["O", 0.5663, 0.3878, 0.6704], ["O", 0.7146, 0.3524, 0.3278], ["Zn", 0.2217, 0.5872, 0.8398], ["O", 0.1023, 0.9573, 0.4315], ["Zn", 0.386, 0.3915, 0.4382], ["Zn", 0.8143, 0.1477, 0.4114], ["O", 0.6278, 0.8758, 0.8983], ["O", 0.8872, 0.1296, 0.8591], ["Zn", 0.318, 0.6501, 0.4503], ["O", 0.7829, 0.1648, 0.6244], ["Zn", 0.6499, 0.7237, 0.6751], ["O", 0.2705, 0.165, 0.6228], ["Zn", 0.4357, 0.8322, 0.8821], ["O", 0.1624, 0.5178, 0.4902], ["Y", 0.2129, 0.8965, 0.8268], ["O", 0.9275, 0.3422, 0.5382], ["Zn", 0.4594, 0.2123, 0.6271], ["Y", 0.122, 0.3097, 0.5259], ["Zn", 0.7285, 0.7146, 0.2517], ["O", 0.4111, 0.7655, 0.3068], ["Y", 0.9574, 0.3865, 0.6328], ["O", 0.3289, 0.2523, 0.2807], ["Zn", 0.5094, 0.5594, 0.8346], ["O", 0.9126, 0.2016, 0.2446], ["O", 0.7136, 0.9257, 0.7898], ["O", 0.9988, 0.0396, 0.7693], ["O", 0.1576, 0.5694, 0.6791], ["Y", 0.3319, 0.5861, 0.632], ["O", 0.8299, 0.836, 0.4346], ["O", 0.679, 0.8653, 0.2534], ["O", 0.3594, 0.4037, 0.512], ["O", 0.224, 0.685, 0.3958], ["O", 0.1636, 0.4209, 0.2845], ["Y", 0.104, 0.1969, 0.2574], ["Zn", 0.6159, 0.0761, 0.6652], ["Zn", 0.2082, 0.6143, 0.2744], ["Y", 0.8042, 0.9685, 0.5937], ["Zn", 0.1129, 0.6957, 0.7158], ["Zn", 0.16, 0.6858, 0.535], ["O", 0.9088, 0.6, 0.4052], ["O", 0.7614, 0.3718, 0.2243], ["O", 0.2887, 0.8262, 0.7556], ["O", 0.7065, 0.6869, 0.8536], ["O", 0.0487, 0.1038, 0.3378], ["O", 0.1041, 0.4191, 0.8072], ["Zn", 0.0755, 0.7005, 0.3628], ["O", 0.939, 0.3304, 0.3756], ["Y", 0.8739, 0.9107, 0.8418], ["O", 0.6001, 0.4996, 0.2738], ["Zn", 0.5155, 0.5921, 0.5293], ["O", 0.6449, 0.9798, 0.3874], ["O", 0.8626, 0.804, 0.5923], ["Zn", 0.9729, 0.8697, 0.7311], ["Zn", 0.7381, 0.1982, 0.5477], ["O", 0.5843, 0.6609, 0.3532], ["H", 0.7737, 0.3395, 0.1901], ["H", 0.9891, 0.9562, 0.1925], ["H", 0.3951, 0.5468, 0.1919], ["H", 0.8209, 0.5832, 0.209], ["H", 0.3325, 0.3753, 0.8978], ["H", 0.6281, 0.7933, 0.8835], ["H", 0.1584, 0.0758, 0.9028], ["H", 0.9293, 0.2041, 0.8849]]}, "structure_after_r2scan": {"lattice_angstrom": [[10.97, 0.0, 0.0], [-5.485, 9.5, 0.0], [0.0, 0.0, 25.053]], "sites_fractional": [["W", 0.2361, 0.7074, 0.0477], ["S", 0.9042, 0.3742, 0.9852], ["S", 0.9067, 0.3769, 0.1103], ["W", 0.4059, 0.043, 0.048], ["S", 0.0706, 0.7079, 0.9846], ["S", 0.0704, 0.7083, 0.1106], ["W", 0.2379, 0.2077, 0.0484], ["S", 0.9038, 0.8754, 0.9847], ["S", 0.9037, 0.8741, 0.1094], ["W", 0.4045, 0.5418, 0.0488], ["S", 0.0719, 0.2084, 0.9853], ["S", 0.0721, 0.2088, 0.1111], ["W", 0.5733, 0.8751, 0.0484], ["S", 0.2385, 0.5418, 0.9851], ["S", 0.2362, 0.5417, 0.1106], ["W", 0.5716, 0.3748, 0.0476], ["S", 0.2395, 0.0418, 0.9855], ["S", 0.2384, 0.0407, 0.1106], ["W", 0.737, 0.7069, 0.0475], ["S", 0.4043, 0.3753, 0.986], ["S", 0.4048, 0.3743, 0.1112], ["W", 0.9049, 0.0428, 0.048], ["S", 0.5697, 0.7068, 0.9859], ["S", 0.573, 0.7082, 0.1112], ["W", 0.7382, 0.209, 0.0489], ["S", 0.4061, 0.875, 0.9863], ["S", 0.4041, 0.8745, 0.1098], ["W", 0.9044, 0.5423, 0.0476], ["S", 0.5726, 0.2085, 0.9851], ["S", 0.5706, 0.2093, 0.1111], ["W", 0.0714, 0.8744, 0.0476], ["S", 0.7375, 0.541, 0.9844], ["S", 0.7368, 0.5406, 0.1098], ["W", 0.0717, 0.3748, 0.0478], ["S", 0.7381, 0.0435, 0.9866], ["S", 0.7391, 0.0422, 0.1117], ["O", 0.6517, 0.5132, 0.5376], ["O", 0.995, 0.0632, 0.5468], ["Y", 0.5486, 0.2164, 0.7887], ["Y", 0.7753, 0.5895, 0.7991], ["O", 0.4991, 0.0368, 0.845], ["Y", 0.7335, 0.5586, 0.3495], ["O", 0.6463, 0.9013, 0.6723], ["Zn", 0.4514, 0.4437, 0.7191], ["Zn", 0.0847, 0.2778, 0.3815], ["O", 0.2099, 0.9055, 0.5425], ["Zn", 0.9607, 0.7547, 0.4525], ["Y", 0.829, 0.0802, 0.7225], ["Zn", 0.6837, 0.0551, 0.8488], ["O", 0.7111, 0.2595, 0.4525], ["Y", 0.5517, 0.2625, 0.2658], ["Zn", 0.9653, 0.0028, 0.4736], ["O", 0.6489, 0.9815, 0.5355], ["O", 0.9612, 0.0386, 0.6616], ["O", 0.4448, 0.627, 0.7117], ["O", 0.9308, 0.5722, 0.7432], ["O", 0.5923, 0.4715, 0.4242], ["Zn", 0.6174, 0.835, 0.3302], ["O", 0.5477, 0.1864, 0.5608], ["O", 0.0962, 0.8594, 0.683], ["O", 0.8676, 0.6901, 0.2077], ["Y", 0.4242, 0.9424, 0.5594], ["O", 0.4093, 0.0087, 0.6457], ["Zn", 0.8529, 0.6173, 0.6811], ["O", 0.5361, 0.6126, 0.6098], ["O", 0.1924, 0.8955, 0.3354], ["O", 0.0706, 0.9982, 0.2202], ["O", 0.9819, 0.1818, 0.45], ["Zn", 0.1423, 0.2198, 0.6573], ["Y", 0.9436, 0.4435, 0.4561], ["Y", 0.0856, 0.9512, 0.6012], ["O", 0.3076, 0.1043, 0.7722], ["O", 0.7786, 0.7153, 0.7194], ["O", 0.3724, 0.1874, 0.4433], ["Y", 0.9168, 0.3753, 0.2908], ["O", 0.5026, 0.6986, 0.4746], ["O", 0.2403, 0.3343, 0.7203], ["O", 0.1252, 0.0526, 0.867], ["O", 0.2381, 0.7671, 0.2235], ["Zn", 0.1407, 0.438, 0.733], ["O", 0.88, 0.7682, 0.3134], ["Zn", 0.6205, 0.4817, 0.6137], ["O", 0.5675, 0.0656, 0.2357], ["O", 0.4164, 0.6078, 0.2232], ["O", 0.5369, 0.4365, 0.7854], ["O", 0.9341, 0.3068, 0.7166], ["O", 0.9779, 0.8105, 0.8076], ["O", 0.9782, 0.6377, 0.5078], ["O", 0.4077, 0.9283, 0.4641], ["Zn", 0.9058, 0.3972, 0.7799], ["Y", 0.2018, 0.2234, 0.7979], ["O", 0.2837, 0.3578, 0.3755], ["Y", 0.2657, 0.1266, 0.362], ["O", 0.1379, 0.3678, 0.6111], ["Zn", 0.8491, 0.6392, 0.5587], ["Zn", 0.2954, 0.9874, 0.7085], ["O", 0.7501, 0.3763, 0.8192], ["O", 0.3294, 0.3874, 0.8603], ["Y", 0.4061, 0.4917, 0.3021], ["Y", 0.0725, 0.8056, 0.2568], ["Zn", 0.94, 0.9103, 0.3663], ["Y", 0.5596, 0.3171, 0.4928], ["O", 0.3141, 0.7158, 0.5749], ["O", 0.2285, 0.755, 0.8759], ["Zn", 0.6202, 0.2309, 0.386], ["O", 0.4155, 0.6885, 0.8248], ["Zn", 0.2671, 0.9979, 0.4738], ["Y", 0.3893, 0.8977, 0.3701], ["O", 0.4627, 0.1219, 0.3428], ["Zn", 0.738, 0.0613, 0.2401], ["Y", 0.4936, 0.8317, 0.7541], ["Zn", 0.5801, 0.9075, 0.4653], ["Zn", 0.6315, 0.6719, 0.4301], ["O", 0.8377, 0.5151, 0.6202], ["O", 0.0286, 0.6008, 0.2947], ["O", 0.6114, 0.0963, 0.7378], ["Y", 0.4568, 0.8363, 0.224], ["O", 0.5372, 0.3626, 0.6724], ["O", 0.7182, 0.3545, 0.3276], ["Zn", 0.2128, 0.5961, 0.8386], ["O", 0.0969, 0.9538, 0.4324], ["Zn", 0.3826, 0.3876, 0.4384], ["Zn", 0.8074, 0.1421, 0.4127], ["O", 0.6202, 0.8822, 0.8979], ["O", 0.8767, 0.1334, 0.8712], ["Zn", 0.3142, 0.6323, 0.4502], ["O", 0.7789, 0.1598, 0.6265], ["Zn", 0.6339, 0.717, 0.6769], ["O", 0.2519, 0.1616, 0.6168], ["Zn", 0.4307, 0.8425, 0.8786], ["O", 0.1535, 0.5074, 0.4896], ["Y", 0.1997, 0.9023, 0.8268], ["O", 0.9172, 0.3393, 0.5393], ["Zn", 0.4388, 0.2024, 0.6246], ["Y", 0.1137, 0.3014, 0.5274], ["Zn", 0.732, 0.7135, 0.2521], ["O", 0.4154, 0.7724, 0.3076], ["Y", 0.9444, 0.3875, 0.6325], ["O", 0.3332, 0.254, 0.2814], ["Zn", 0.4994, 0.566, 0.8337], ["O", 0.9175, 0.2045, 0.2438], ["O", 0.7067, 0.9382, 0.7903], ["O", 0.9925, 0.0589, 0.7714], ["O", 0.1481, 0.5688, 0.678], ["Y", 0.3216, 0.5753, 0.633], ["O", 0.8251, 0.8262, 0.4354], ["O", 0.6814, 0.8641, 0.2546], ["O", 0.3491, 0.3946, 0.5121], ["O", 0.2332, 0.6845, 0.396], ["O", 0.1691, 0.4235, 0.2829], ["Y", 0.1071, 0.1976, 0.2595], ["Zn", 0.6024, 0.0762, 0.6625], ["Zn", 0.2139, 0.6172, 0.2742], ["Y", 0.7927, 0.9582, 0.596], ["Zn", 0.1186, 0.7013, 0.7175], ["Zn", 0.1563, 0.6777, 0.5335], ["O", 0.9111, 0.5959, 0.4046], ["O", 0.7676, 0.3754, 0.2236], ["O", 0.2858, 0.8335, 0.7572], ["O", 0.6982, 0.697, 0.8523], ["O", 0.0495, 0.1006, 0.3386], ["O", 0.0902, 0.4246, 0.8083], ["Zn", 0.0817, 0.6956, 0.3641], ["O", 0.9356, 0.3228, 0.3757], ["Y", 0.8682, 0.923, 0.8418], ["O", 0.605, 0.5018, 0.2734], ["Zn", 0.5082, 0.5785, 0.5335], ["O", 0.6409, 0.9714, 0.3898], ["O", 0.8545, 0.7951, 0.5937], ["Zn", 0.9713, 0.8978, 0.7273], ["Zn", 0.7309, 0.188, 0.5482], ["O", 0.582, 0.6554, 0.3546], ["H", 0.7785, 0.3295, 0.1927], ["H", 0.9929, 0.9552, 0.1954], ["H", 0.3733, 0.5446, 0.1937], ["H", 0.829, 0.5883, 0.2086], ["H", 0.3055, 0.3899, 0.897], ["H", 0.6211, 0.8004, 0.8823], ["H", 0.1605, 0.0974, 0.901], ["H", 0.9409, 0.2329, 0.8669]]}, "definitions": "The barrier for holes is the channel's valence edge less the insulator's, and that for electrons is the insulator's conduction edge less the channel's. By our own rule, the glass's valence edge passes over one filled level for every 20 anions, which in oxides usually puts it 0.2 to 0.7 eV under the highest, and with nitrogen can put it further. Its conduction edge passes over up to as many empty levels that are spread over fewer than ten atoms.", "run_times": ["r²SCAN and HSE06 on the channel in our DFT code, 2 runs (3 to 12 atoms): 22 to 28 s each on 16 vCPUs (AMD EPYC, Intel Xeon).", "melt, quench and vibrations of the glass with PET-MAD, 6 runs (121 atoms): 2,053 to 3,051 s each on 4 vCPUs (AMD EPYC).", "r²SCAN relaxation of the glass in our DFT code, 6 runs (121 atoms): 161 to 612 s each on 16 vCPUs (AMD EPYC).", "levels of the glass in our DFT code, once with HSE06 and twice with dielectric-dependent PBE0, 6 runs (121 atoms): 383 to 697 s each on 16 vCPUs (AMD EPYC, Intel Xeon).", "melt and quench of the film with PET-MAD, 16 runs (144 atoms): 1,755 to 3,097 s each on 4 vCPUs (AMD EPYC, Intel Xeon).", "relaxation of the sheet on the film with PET-MAD and D3, 16 runs (180 atoms): 437 to 647 s each on 4 vCPUs (AMD EPYC, Intel Xeon).", "r²SCAN+rVV10 relaxation of the stack in our DFT code, 16 runs (180 atoms): 72 to 144 s each on 16 vCPUs (AMD EPYC, Intel Xeon)."]}